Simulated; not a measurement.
{"formula": "Mg3RhAu", "space_group": "Cmcm", "property": "plasma frequency and Fermi velocity", "method": {"name": "r²SCAN", "program": "The DFT code and BoltzTraP2 26.3.1", "known_error": "In our tests on 28 metals, its plasma frequencies missed the measured ones by 13% in the median and were mostly too high, most of all in the magnets Fe and FeSn, at 1.7 and 2.6 times the measured."}, "notes": ["BoltzTraP2 interpolated the bands from 1388 irreducible k-points. The sums over the Fermi surface are at 300 K, without spin–orbit coupling. The plasma frequency is Drude's, unscreened. All electrons are taken to have one mean free path λ, which isn't calculated. Correlations that make electrons heavier are left out."], "values": {"plasma_frequency_eV": 5.74, "rms_fermi_velocity_1e5_m_per_s": 7.81, "resistivity_times_mean_free_path_1e-16_ohm_m2": 12.1, "lowest_plasma_frequency_eV": 4.49, "highest_plasma_frequency_eV": 6.29, "resistivity_times_mean_free_path_along_best_axis_1e-16_ohm_m2": 9.74, "resistivity_times_mean_free_path_along_worst_axis_1e-16_ohm_m2": 21.8}, "structure": {"cell": {"a": 4.577, "b": 16.163, "c": 4.578}, "sites": [["Mg", "4c", 0, 0.0613, 0.25], ["Mg", "4c", 0, 0.2491, 0.25], ["Mg", "4c", 0, 0.4347, 0.25], ["Rh", "4c", 0, 0.8485, 0.25], ["Au", "4c", 0, 0.655, 0.25]], "relaxed_in": "r²SCAN", "starting_structure": "a calculated one from the Alexandria database"}, "ground_state": {"method": "r²SCAN", "program": "dft", "energy_above_hull_meV_per_atom": 46, "magnetic_order": "none"}, "notes_on_the_results": {"notes": ["The plasma frequency is 6.29 eV along c, 6.25 along a and 4.49 along b, with a root mean square of 5.74. On their own k-mesh, these sums have 0.35 states per eV and atom at the Fermi level.", "The resistivity times λ is 9.74 × 10⁻¹⁶ Ω m² along c, 10.0 along a and 21.8 along b, with a harmonic mean of 12.1."]}, "run_times": {"this_property": ["r²SCAN single point with band energies, 7 runs (10 atoms, 280 k-points): from 7 s (bands at 84 k-points) to 27 s (bands at 1,388 k-points) on 16 vCPUs (AMD EPYC), summing to 1.8 min.", "BoltzTraP2, band interpolation and Boltzmann transport, 4 runs (10 atoms, 6 bands): from 16 s (212 irreducible k-points) to 37 s (1,388 irreducible k-points) on 4 vCPUs (Intel Xeon), summing to 88 s.", "Together these used 34 vCPU-minutes."]}}